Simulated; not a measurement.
{"formula": "ZrNbSi", "space_group": "P4/nmm", "property": "plasma frequency and Fermi velocity", "method": {"name": "r²SCAN", "program": "The DFT code and BoltzTraP2 26.3.1", "known_error": "In our tests on 28 metals, its plasma frequencies missed the measured ones by 13% in the median and were mostly too high, most of all in the magnets Fe and FeSn, at 1.7 and 2.6 times the measured."}, "notes": ["BoltzTraP2 interpolated the bands from 450 irreducible k-points. The sums over the Fermi surface are at 300 K, without spin–orbit coupling. The plasma frequency is Drude's, unscreened. All electrons are taken to have one mean free path λ, which isn't calculated. Correlations that make electrons heavier are left out."], "caution": "The crystal's structure or ground state is in some doubt; see the notes after the results.", "values": {"plasma_frequency_eV": 4.16, "rms_fermi_velocity_1e5_m_per_s": 5.34, "resistivity_times_mean_free_path_1e-16_ohm_m2": 16.7, "lowest_plasma_frequency_eV": 2.92, "highest_plasma_frequency_eV": 4.66, "resistivity_times_mean_free_path_along_best_axis_1e-16_ohm_m2": 14.2, "resistivity_times_mean_free_path_along_worst_axis_1e-16_ohm_m2": 25.9}, "structure": {"origin_choice": 2, "cell": {"a": 3.821, "c": 7.47}, "sites": [["Zr", "2c", 0.25, 0.25, 0.3627], ["Nb", "2a", 0.75, 0.25, 0], ["Si", "2c", 0.25, 0.25, 0.7394]], "relaxed_in": "r²SCAN", "starting_structure": "a calculated one from the Alexandria database"}, "ground_state": {"method": "r²SCAN", "program": "dft", "energy_above_hull_meV_per_atom": 13, "magnetic_order": "none"}, "notes_on_the_results": {"notes": ["The plasma frequency is 4.66 eV in the ab plane and 2.92 along c, with a root mean square of 4.16. On their own k-mesh, these sums have 0.42 states per eV and atom at the Fermi level.", "The resistivity times λ is 14.2 × 10⁻¹⁶ Ω m² in the ab plane and 25.9 along c, with a harmonic mean of 16.7.", "The remaining notes are on the crystal's structure and ground state.", "The crystal lies 13 meV per atom above another structure of this formula, one from OQMD in space group Pnma."]}, "run_times": {"this_property": ["r²SCAN single point with band energies, 4 runs (6 atoms, 400 k-points): from 11 s (bands at 175 k-points) to 32 s (bands at 320 k-points) on 4 vCPUs (Intel Xeon), summing to 90 s.", "r²SCAN single point with band energies (6 atoms, 400 k-points, bands at 450 k-points): 8 s on 16 vCPUs (Intel Xeon).", "BoltzTraP2, band interpolation and Boltzmann transport, 3 runs (6 atoms, 5 bands): from 5 s (75 irreducible k-points) to 7 s (175 irreducible k-points) on 4 vCPUs (AMD EPYC), summing to 18 s.", "Together these used 9.3 vCPU-minutes."]}}